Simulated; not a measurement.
{"formula": "Er2Te4SO14", "space_group": "P-1", "property": "relaxed structure and formation energy", "method": {"name": "r²SCAN", "program": "our DFT code", "known_error": "On compounds of trivalent lanthanides with 4f in the core in our tests, it missed measured volumes by 1.5% and five formation enthalpies by 0.1 eV per atom on average. Its competing phases and elements may have used any of our builds. Put on one zero, their energies agreed within 0.13 meV per atom in nine of ten, but about one magnetic run in fifty ended in another state."}, "notes": ["The values with spin–orbit coupling rest on a further run, with no atom moved. All the others leave it out. In our tests on six compounds, our DFT code and VASP differed by 0.01 eV per atom on average in the coupling's effect on the formation energy.", "The hull is built from a list of measured and predicted phases of these elements, in the same method. Most of those were relaxed by a learned potential and then loosely by DFT, which in a few left the potential's cell as it was.", "A label such as Er1 counts that element's sites, in the structure's order.", "Our list of phases has no other structure of this formula, so none was compared.", "Er is calculated as trivalent, with its 4f electrons held in the core, so their moment and levels are left out. Its PAW file is pslibrary's, regenerated with an added f projector that was set by agreement with VASP.", "Holding 4f in the core leaves false steps in formation energy from one lanthanide to the next. In our tests against measurement, and relative to La₂O₃, the sesquioxides in plain r²SCAN are bound too weakly by 0.4 eV for each Pr, 0.25 for Nd and 0.1 for Sm, and too strongly by up to 0.1 for Tb to Er and 0.2 for Tm. Gd's and Lu's, with 4f in the valence, are 0.15 and 0.2 too weak on that scale. The steps are smaller in alloys. The energy above the hull mostly cancels these steps. A frozen 4f shell overstates the lanthanides' contraction. In our r²SCAN tests against measured cells, insulators' volumes were typically 2% too large with Pr or Nd and 1 to 2% too small with Dy to Tm, against 0.5% too large with Y, La or Lu.", "The gap in r²SCAN is usually too narrow, but the 4f levels that are left out, above all Pr's and Tb's, can really lie inside a wide gap, and make the real one narrower still.", "Its values with spin–orbit coupling are our DFT code's without it, plus the changes that VASP finds in r²SCAN, since our DFT code can't add it with our PAW files that hold 4f electrons in the core."], "structure": {"cell": {"a": 6.786, "b": 9.318, "c": 9.864, "alpha": 90.18, "beta": 72.82, "gamma": 88.88}, "sites": [["Er", "2i", 0.1286, 0.1951, 0.4211], ["Er", "2i", 0.2514, 0.9798, 0.7184], ["Te", "2i", 0.1219, 0.2522, 0.0429], ["Te", "2i", 0.2666, 0.8993, 0.2139], ["Te", "2i", 0.4292, 0.6366, 0.8568], ["Te", "2i", 0.4444, 0.6961, 0.4588], ["S", "2i", 0.0192, 0.4532, 0.7145], ["O", "2i", 0.023, 0.9258, 0.3687], ["O", "2i", 0.0229, 0.3777, 0.582], ["O", "2i", 0.0797, 0.4023, 0.2842], ["O", "2i", 0.0834, 0.1222, 0.1956], ["O", "2i", 0.0971, 0.6257, 0.1593], ["O", "2i", 0.1732, 0.1127, 0.904], ["O", "2i", 0.2221, 0.812, 0.5629], ["O", "2i", 0.2282, 0.7832, 0.8781], ["O", "2i", 0.2349, 0.473, 0.7172], ["O", "2i", 0.3548, 0.1637, 0.5628], ["O", "2i", 0.3969, 0.7353, 0.2781], ["O", "2i", 0.4082, 0.0301, 0.2934], ["O", "2i", 0.4218, 0.2532, 0.0432], ["O", "2i", 0.4328, 0.3191, 0.3309]], "relaxed_in": "r²SCAN", "before_relaxation": {"source": "a measured one from the Crystallography Open Database", "space_group": "P-1", "cell": {"a": 6.782, "b": 9.259, "c": 9.838, "alpha": 89.9, "beta": 72.53, "gamma": 88.6}, "sites": [["Er", "2i", 0.1311, 0.1958, 0.419], ["Er", "2i", 0.2547, 0.9765, 0.7191], ["Te", "2i", 0.1248, 0.2541, 0.0403], ["Te", "2i", 0.2655, 0.8966, 0.2127], ["Te", "2i", 0.4276, 0.6345, 0.8604], ["Te", "2i", 0.4445, 0.6946, 0.458], ["S", "2i", 0.0185, 0.4518, 0.717], ["O", "2i", 0.0218, 0.9252, 0.367], ["O", "2i", 0.0266, 0.3788, 0.5825], ["O", "2i", 0.0842, 0.4039, 0.2801], ["O", "2i", 0.0846, 0.1237, 0.1933], ["O", "2i", 0.0977, 0.6304, 0.1591], ["O", "2i", 0.1766, 0.1149, 0.9028], ["O", "2i", 0.22, 0.8087, 0.5625], ["O", "2i", 0.2257, 0.7808, 0.8833], ["O", "2i", 0.2314, 0.4716, 0.7231], ["O", "2i", 0.3606, 0.1623, 0.5603], ["O", "2i", 0.3959, 0.7328, 0.2775], ["O", "2i", 0.4057, 0.0278, 0.2912], ["O", "2i", 0.4235, 0.2564, 0.04], ["O", "2i", 0.4371, 0.3204, 0.3281]]}}, "values": {"formation_energy_eV_per_atom": -1.933, "energy_above_hull_meV_per_atom": 0, "band_gap_eV": 3.99, "gap_is_direct": false, "least_direct_gap_eV": 4.03, "density_g_per_cm3": 6.14, "volume_Å3_per_atom": 14.18, "magnetic_order_without_4f_moments": "none", "formation_energy_with_spin_orbit_eV_per_atom": -1.921, "band_gap_with_spin_orbit_eV": 3.95, "least_direct_gap_with_spin_orbit_eV": 3.99, "dimensions_of_bonding": 3, "is_polar": false, "nearest_neighbours_Å": {"S–O": 1.47, "Te–O": 1.84, "Er–O": 2.13}, "neighbours": {"Er1": "9 O at 2.28 to 2.71 Å", "Er2": "7 O at 2.13 to 2.42 Å [distorted ErO₇ pentagonal bipyramid]", "Te1, Te2 and Te4": "4 O (3 at 1.84 to 2.04 and 1 at 2.30 to 2.46 Å)", "Te3": "3 O (1 at 1.86, 1 at 1.88 and 1 at 1.92 Å) [TeO₃ trigonal pyramid]", "S": "4 O (1 at 1.47, 1 at 1.48 and 2 at 1.49 Å)", "O1": "1 Te at 1.90 Å and 3 Er (1 at 2.33, 1 at 2.42 and 1 at 2.71 Å)", "O2 and O3": "1 S at 1.48 to 1.49 Å and 1 Er at 2.28 to 2.43 Å", "O4": "2 Te at 1.90 and 2.43 Å and 2 Er at 2.39 and 2.43 Å", "O5 and O9": "1 S at 1.47 to 1.49 Å", "O6": "1 Te at 1.84 Å and 1 Er at 2.13 Å", "O7, O10 and O12": "1 Te at 1.87 Å and 2 Er at 2.24 to 2.45 Å", "O8 and O14": "2 Te (1 at 1.86 to 1.88 and 1 at 2.30 to 2.46 Å) and 1 Er at 2.32 to 2.40 Å", "O11 and O13": "2 Te at 1.92 to 2.04 Å (131 to 134° apart)"}, "shortest_distances_of_other_pairs_Å": {"Er–Er": 3.67}, "lowest_mixture_of_other_formulas": [{"formula": "Er2Te5O13", "space_group": "P-1", "share_of_atoms": 0.476, "formation_energy_eV_per_atom": -1.876, "structure_is_from": "the Materials Project"}, {"formula": "Er4(Te4O10)(SO4)4", "space_group": "P-1", "share_of_atoms": 0.452, "formation_energy_eV_per_atom": -2.121}, {"formula": "TeO2", "space_group": "P4_32_12", "share_of_atoms": 0.071, "formation_energy_eV_per_atom": -1.056, "structure_is_from": "the Materials Project"}], "energy_above_that_mixture_meV_per_atom": -5}, "measured": ["Measured at 100 K: a = 6.782 Å, b = 9.259 Å, c = 9.838 Å, α = 89.90°, β = 72.53° and γ = 88.60° (Lin et al., Inorganic Chemistry, 2014; COD 4340767). The relaxed volume is 1.1% larger. In the measured cell, the relaxed fractional coordinates put every atom within 0.06 Å of its measured place.", "Measured: volume 14.03 Å³/atom (100 K, diffraction)."], "notes_on_the_results": {"notes": ["DFT reaches this structure both by itself and after a learned potential has taken the relaxation's first steps. No distortion of lower symmetry was looked for, except any that an order of spins or orbitals brings, so the crystal may be unstable against one.", "Through its 9 O, Er1 shares faces with 1 Er and 1 Te, edges with 2 Er and 1 Te, and corners with 1 Er, 4 Te and 2 S. Through its 7 O, Er2 shares a face with 1 Er, edges with 1 Er and 2 Te, and corners with 1 Er and 5 Te. Through its 3 to 4 O, each Te shares a face with 0 to 1 Er, an edge with 0 to 1 Er, and corners with 2 to 3 Er and 2 to 3 Te (Te–O–Te 124 to 134°). Through its 4 O, S shares corners with 2 Er.", "The formation energy is relative to hcp Er (taken without spin, though weak 5d moments would lower that metal by about 20 meV per atom in r²SCAN with 4f frozen), trigonal Te, orthorhombic S₈ and O₂ molecules.", "The relaxed crystal is itself among the listed phases, and the Materials Project or the COD lists a sample in its space group.", "No moments survive from a start with parallel spins.", "The band gap is indirect, from a point near k = (−0.08, 0.31, 0.38) to a point near k = (0.43, −0.21, 0.68). The least direct gap lies at a point near k = (0.43, −0.21, 0.68). Here k is in the reciprocal axes of the conventional cell.", "In VASP's r²SCAN, the gap with spin–orbit coupling is 3.93 eV, against 3.97 eV without it."]}, "run_times": {"relaxation_and_ground_state": ["The learned potential PET-OMat, first guess at the structure, which DFT may not use (42 atoms): 17 s on 4 vCPUs (AMD EPYC).", "Our DFT code, r²SCAN single point, 3 runs (42 atoms): from 20 s (24 k-points, spin-polarised) to 32 s (72 k-points) on 16 vCPUs (AMD EPYC), summing to 73 s.", "Our DFT code, r²SCAN relaxation, 2 runs (42 atoms): 22 s (12 k-points, 8 steps) and 35 s (20 k-points, 10 steps) on 16 vCPUs (AMD EPYC).", "Our DFT code, r²SCAN single point with band energies, 4 runs (42 atoms, 20 k-points): from 25 s (bands at 15 k-points) to 39 s (bands at 78 k-points) on 16 vCPUs (AMD EPYC), summing to 2.1 min."]}}